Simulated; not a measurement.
{"formula": "YBi2O4Te", "space_group": "P4/mmm", "property": "optical response and colour of a metal", "method": {"name": "r²SCAN", "program": "dft", "known_error": "In our tests on 21 metals, its reflectance near 633 nm missed the measured one by 4 percentage points in the median, but by 19 to 28 in copper, TiN and AuAl₂, and in an earlier test by 38 in VN."}, "notes": ["The spectrum is that of independent particles, without local fields or spin–orbit coupling. The free electrons' damping isn't calculated, but taken as 0.1 eV. The transitions between bands are smeared by 0.1 eV, and their lifetimes, which would smooth peaks and dips, are left out.", "A reflectance is a flat surface's at normal incidence, and the colour is that of its mirror reflection in daylight. They and ε are means over polarisations. The film is free-standing and has that mean ε, and the sunlight is AM1.5G. The sphere is far smaller than the wavelength, and a value for a range is a mean over photon energy. The dip is the lowest clear local minimum from 390 to 750 nm, and its place is only rough.", "The lowest plasmon is taken as the first energy at which ε₁ rises through zero with an ε₂ under 2, or under 5 if that zero is sharp. The strongest peak of energy loss can lie far higher. Over 8 eV ε₁ often grazes zero, so the plasmon can be many eV wide, and another zero could have counted. Its energy hasn't been tested against measurement."], "values": {"unscreened_plasma_energy_of_free_electrons_eV": 3.15, "least_unscreened_plasma_energy_over_polarisations_eV": 0.3, "polarisation_of_plasmon_and_onset": "across c", "lowest_plasmon_eV": 12.55, "interband_onset_eV": null, "reflectance_percent": {"450 nm": 20, "550 nm": 13, "633 nm": 13, "650 nm": 13}, "permittivity_at_633_nm": {"ε1": 3.7, "ε2": 1.1}, "dip_in_reflectance": {"wavelength_nm": 580, "reflectance_percent": 12}, "interband_ε2": {"0.5 eV": 0.96, "0.75 eV": 1.2, "1 eV": 1.8, "1.25 eV": 2.2, "1.5 eV": 1.7, "2 eV": 0.98, "3 eV": 1.6, "5 eV": 9.1}, "colour_CIELAB": {"L*": 44, "a*": 3, "b*": -14, "C*": 14}, "sunlight_absorbed_by_an_opaque_piece_percent": 69, "daylight_through_a_10_nm_film_percent": 88, "width_of_hyperbolic_range_eV": 0.87, "absorption_of_a_small_sphere_in_water_um2_per_um3": {"400 to 700 nm": 4.1, "700 to 1350 nm": 18}, "mean_interband_ε2_from_800_to_2500_nm": 1.6}, "structure": {"cell": {"a": 3.846, "c": 10.193}, "sites": [["Y", "1a", 0, 0, 0], ["Bi", "2h", 0.5, 0.5, 0.2453], ["O", "4i", 0, 0.5, 0.1358], ["Te", "1b", 0, 0, 0.5]], "relaxed_in": "r²SCAN", "starting_structure": "a calculated one from the Alexandria database"}, "ground_state": {"method": "r²SCAN", "program": "dft", "energy_above_hull_meV_per_atom": 6, "magnetic_order": "none"}, "notes_on_the_results": {"notes": ["The free electrons' plasma energy is 3.15 eV (3.9 across c and 0.3 along c). The plasmon is given for light polarised across c, where the crystal conducts best. That polarisation's ε₁ first rises through zero at 1.66 eV, but with an ε₂ of 2.2 that is too damped to count as a plasmon. With such a loss a zero counts only if its width is under a fifth of its energy, and this one's width is 0.69 eV. The lowest zero that is sharp, or has little loss, is the plasmon at 12.55 eV.", "Up to 8 eV, the mean ε₂ of the transitions between bands has local peaks of 2.2 at 1.2 eV and 10 at 4.9 eV. For light polarised across c, the ε₂ of the transitions between bands is already over 1 at 0.3 eV, the lowest energy that is looked at, so no onset is given. But it falls under 1 higher up. Counting only energies below 5 eV, it stays there longest from 2.12 eV, and that stretch ends at 3.18 eV. A clear window, in which it stays under 1 just above the plasmon, is looked for only where the plasmon lies under 5 eV.", "At 633 nm, by axis, ε is 1.6 + 1.6i across c and 7.9 + 0.26i along c. Depending on the polarisation, it reflects 8% across c and 23% along c, a contrast of 15 points.", "Between 0.5 and 5 eV, a small sphere of it in water absorbs with its most prominent peak at 1.35 eV, where its cross-section for each volume is 25 μm² per μm³ and ε is −2.2 + 3.4i for the polarisation that absorbs most. By 5 eV that cross-section has risen further, to 35. The sphere's plasmon needs ε₁ near −3.5 and a small ε₂.", "From 0.3 eV, the lowest energy that is looked at, to 1.17 eV the crystal is hyperbolic: ε₁ is negative for one polarisation and positive for another, and in both larger in size than ε₂. The loss matters least at 0.60 eV, where ε is −34 + 8.0i across c and 7.1 + 0.18i along c. Its upper end is set by the negative ε₁, and just beyond it ε is −3.8 + 3.8i across c."]}, "run_times": {"this_property": ["r²SCAN single point with independent-particle optics (8 atoms, 384 k-points, 192-point k-mesh for the optics, 91 bands, k·p interpolation between the k-points): 33 s on 4 vCPUs (AMD EPYC)."]}}